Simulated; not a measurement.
{"formula": "VNi3Pd2", "space_group": "Cmmm", "property": "magnetic ground state among collinear orders", "method": {"name": "r²SCAN", "program": "dft", "known_error": "On metals of V to Ni other than oxides and halides in our tests, it told rightly whether a magnet has a net moment or is an antiferromagnet in 82 of 96, made strong magnets' net moments 14% too large on average, and gave moments to 13 of 22 that have no magnetic order. Its competing phases and elements may have used any of our builds. Put on one zero, their energies agreed within 0.13 meV per atom in nine of ten, but about one magnetic run in fifty ended in another state."}, "notes": ["The moments are spins alone, and a site's is that within a sphere whose radius is about 0.4 of its atom's shortest bond.", "A label such as Ni2 counts that element's sites, in the structure's order.", "The polarisation is averaged over about 0.1 eV.", "Moments that are too large can reverse the polarisation's sign, as they do in iron.", "In our tests r²SCAN made most magnetic metals' net moments too large, a few by over half. A weak moment can be several times too large, and even a large one may not be real."], "caution": "Some of these results are doubtful; see the notes after them.", "values": {"magnetic_order": "ferrimagnetic", "kind_of_order_is_decided_in_this_method": false, "net_moment_μB_per_formula_unit": 0.03, "magnetisation_T": 0.005, "site_moments_μB": {"V": 0.3, "Ni2": -0.15}, "spin_polarisation_at_fermi_level_percent": 25, "list_of_orders": [{"order": "parallel spins on V with Ni2 opposed", "energy_meV_per_magnetic_atom": 0}, {"order": "no moments", "energy_meV_per_magnetic_atom": 1.4}]}, "structure": {"cell": {"a": 3.71, "b": 10.99, "c": 3.619}, "sites": [["V", "2a", 0, 0, 0], ["Ni", "2c", 0.5, 0, 0.5], ["Ni", "4j", 0, 0.1586, 0.5], ["Pd", "4i", 0, 0.3395, 0]], "relaxed_in": "r²SCAN", "starting_structure": "a calculated one from the Alexandria database"}, "ground_state": {"method": "r²SCAN", "program": "dft", "energy_above_hull_meV_per_atom": 67}, "notes_on_the_results": {"notes": ["By their coarse meshes of k-points, the list's energies can be several meV off.", "The magnetic order is undecided, since the lowest states are too close to rank with confidence. The values are for one of them. The sites' moments are largely cancelled by an opposed spin that is spread over the other atoms and between them. DFT often gives a metal weak moments that the real one lacks, so this one's may not be real.", "This is the lowest state found from seven collinear starts. The list's distances and energies, per V, are from rougher runs with fewer k-points, on the structure relaxed from parallel spins. With the full k-points, and relaxed only where that promised a gain, the best other state whose large spins aren't parallel lies 1.1 meV per V higher."]}}